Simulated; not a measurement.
{"formula": "C20H13N3S", "space_group": "P-1", "property": "electric field gradients and quadrupole couplings", "method": {"name": "r²SCAN+rVV10", "program": "dft", "known_error": "In our tests on 74 crystals, 83 quadrupole couplings of various elements lay typically 10% from the measured ones, and within 25% four times in five, though small ones can be far off."}, "notes": ["The gradients are for atoms at rest. Vzz is the tensor's principal value of largest size. A coupling is the size of eQVzz/h, for the isotope's tabulated quadrupole moment Q (Stone, IAEA, INDC(NDS)-0833, 2021). A site's number counts its element's sites in the structure's order.", "Our tests had no ²H, and no ¹⁴N in a molecule. Where water or a CH₃, NH₃ or NH₄ group turns, a measured coupling is an average, and can be far smaller.", "The remaining notes are on the crystal's structure and ground state.", "In a crystal of molecules, the gap in r²SCAN+rVV10 was typically 35 to 45% narrower than by G₀W₀ in our tests."], "caution": "Some of these results are doubtful; see the notes after them.", "structure": {"cell": {"a": 8.006, "b": 9.76, "c": 10.168, "alpha": 75.33, "beta": 79.49, "gamma": 84.21}, "sites": [["C", "2i", -0.0013, 0.1452, 0.2965], ["C", "2i", 0.0119, 0.5291, 0.1827], ["C", "2i", 0.0281, 0.1843, 0.1522], ["C", "2i", 0.0272, 0.6742, 0.3406], ["C", "2i", 0.0627, 0.4121, 0.7066], ["C", "2i", 0.0646, 0.8704, 0.9229], ["C", "2i", 0.1223, 0.9503, 0.6307], ["C", "2i", 0.1772, 0.5562, 0.1175], ["C", "2i", 0.1878, 0.9663, 0.8522], ["C", "2i", 0.1943, 0.7045, 0.2761], ["C", "2i", 0.2154, 0.0052, 0.7064], ["C", "2i", 0.2669, 0.6446, 0.1639], ["C", "2i", 0.301, 0.042, 0.8967], ["C", "2i", 0.3086, 0.7907, 0.3062], ["C", "2i", 0.3872, 0.1829, 0.5283], ["C", "2i", 0.393, 0.1242, 0.7819], ["C", "2i", 0.4363, 0.1907, 0.3008], ["C", "2i", 0.4625, 0.7968, 0.2218], ["C", "2i", 0.4826, 0.3864, 0.3833], ["C", "2i", 0.4937, 0.3259, 0.2721], ["H", "2i", 0.0295, 0.2818, 0.5726], ["H", "2i", 0.0409, 0.8414, 0.0344], ["H", "2i", 0.0598, 0.5401, 0.8513], ["H", "2i", 0.0717, 0.1911, 0.3528], ["H", "2i", 0.1246, 0.2584, 0.0986], ["H", "2i", 0.1445, 0.9801, 0.5196], ["H", "2i", 0.192, 0.4345, 0.6568], ["H", "2i", 0.2344, 0.5102, 0.0321], ["H", "2i", 0.2781, 0.8467, 0.3877], ["H", "2i", 0.3196, 0.0316, 1.0014], ["H", "2i", 0.433, 0.1381, 0.219], ["H", "2i", 0.4601, 0.6168, 0.832], ["H", "2i", 0.4846, 0.5049, 0.63], ["N", "2i", 0.3404, 0.1043, 0.6639], ["N", "2i", 0.3832, 0.1174, 0.429], ["N", "2i", 0.4278, 0.316, 0.5122], ["S", "2i", 0.4726, 0.6972, 0.0997]], "relaxed_in": "r²SCAN+rVV10", "starting_structure": "a measured one from the Crystallography Open Database"}, "values": {"sites": {"C1": {"Vzz_1e21_V_per_m2": 2.7, "asymmetry": 0.12}, "C2": {"Vzz_1e21_V_per_m2": 2.73, "asymmetry": 0.08}, "C3": {"Vzz_1e21_V_per_m2": 2.49, "asymmetry": 0.22}, "C4": {"Vzz_1e21_V_per_m2": 2.63, "asymmetry": 0.3}, "C5": {"Vzz_1e21_V_per_m2": 2.97, "asymmetry": 0.06}, "C6": {"Vzz_1e21_V_per_m2": 2.83, "asymmetry": 0.18}, "C7": {"Vzz_1e21_V_per_m2": 2.33, "asymmetry": 0.4}, "C8": {"Vzz_1e21_V_per_m2": 2.23, "asymmetry": 0.31}, "C9": {"Vzz_1e21_V_per_m2": 2.13, "asymmetry": 0.36}, "C10": {"Vzz_1e21_V_per_m2": 2.3, "asymmetry": 0.38}, "C11": {"Vzz_1e21_V_per_m2": -2.9, "asymmetry": 0.24}, "C12": {"Vzz_1e21_V_per_m2": -2.45, "asymmetry": 0.17}, "C13": {"Vzz_1e21_V_per_m2": 1.64, "asymmetry": 0.13}, "C14": {"Vzz_1e21_V_per_m2": 1.8, "asymmetry": 0.09}, "C15": {"Vzz_1e21_V_per_m2": -1.65, "asymmetry": 0.8}, "C16": {"Vzz_1e21_V_per_m2": -2.38, "asymmetry": 0.68}, "C17": {"Vzz_1e21_V_per_m2": 3.7, "asymmetry": 0.53}, "C18": {"Vzz_1e21_V_per_m2": -2.09, "asymmetry": 0.52}, "C19": {"Vzz_1e21_V_per_m2": 3.84, "asymmetry": 0.56}, "C20": {"Vzz_1e21_V_per_m2": 2.58, "asymmetry": 0.21}, "H1": {"Vzz_1e21_V_per_m2": 2.91, "asymmetry": 0.07, "isotope": "2H", "quadrupole_coupling_size_MHz": 0.201, "highest_NQR_line_MHz": 0.154}, "H2": {"Vzz_1e21_V_per_m2": 2.89, "asymmetry": 0.06, "isotope": "2H", "quadrupole_coupling_size_MHz": 0.2, "highest_NQR_line_MHz": 0.152}, "H3": {"Vzz_1e21_V_per_m2": 2.89, "asymmetry": 0.07, "isotope": "2H", "quadrupole_coupling_size_MHz": 0.2, "highest_NQR_line_MHz": 0.153}, "H4": {"Vzz_1e21_V_per_m2": 2.92, "asymmetry": 0.07, "isotope": "2H", "quadrupole_coupling_size_MHz": 0.202, "highest_NQR_line_MHz": 0.155}, "H5": {"Vzz_1e21_V_per_m2": 2.92, "asymmetry": 0.06, "isotope": "2H", "quadrupole_coupling_size_MHz": 0.201, "highest_NQR_line_MHz": 0.154}, "H6": {"Vzz_1e21_V_per_m2": 2.93, "asymmetry": 0.05, "isotope": "2H", "quadrupole_coupling_size_MHz": 0.202, "highest_NQR_line_MHz": 0.154}, "H7": {"Vzz_1e21_V_per_m2": 2.85, "asymmetry": 0.06, "isotope": "2H", "quadrupole_coupling_size_MHz": 0.197, "highest_NQR_line_MHz": 0.151}, "H8": {"Vzz_1e21_V_per_m2": 2.89, "asymmetry": 0.07, "isotope": "2H", "quadrupole_coupling_size_MHz": 0.2, "highest_NQR_line_MHz": 0.154}, "H9": {"Vzz_1e21_V_per_m2": 2.91, "asymmetry": 0.07, "isotope": "2H", "quadrupole_coupling_size_MHz": 0.201, "highest_NQR_line_MHz": 0.154}, "H10": {"Vzz_1e21_V_per_m2": 2.97, "asymmetry": 0.07, "isotope": "2H", "quadrupole_coupling_size_MHz": 0.205, "highest_NQR_line_MHz": 0.157}, "H11": {"Vzz_1e21_V_per_m2": 2.76, "asymmetry": 0.06, "isotope": "2H", "quadrupole_coupling_size_MHz": 0.19, "highest_NQR_line_MHz": 0.145}, "H12": {"Vzz_1e21_V_per_m2": 2.96, "asymmetry": 0.06, "isotope": "2H", "quadrupole_coupling_size_MHz": 0.205, "highest_NQR_line_MHz": 0.157}, "H13": {"Vzz_1e21_V_per_m2": 2.66, "asymmetry": 0.05, "isotope": "2H", "quadrupole_coupling_size_MHz": 0.184, "highest_NQR_line_MHz": 0.14}, "N1": {"Vzz_1e21_V_per_m2": -7.69, "asymmetry": 0.07, "Vzz_axis": "at 89° to its shortest bond (to C)", "isotope": "14N", "quadrupole_coupling_size_MHz": 3.8, "highest_NQR_line_MHz": 2.91}, "N2": {"Vzz_1e21_V_per_m2": -9.3, "asymmetry": 0.18, "Vzz_axis": "at 57° to its shortest bond (to C)", "isotope": "14N", "quadrupole_coupling_size_MHz": 4.6, "highest_NQR_line_MHz": 3.66}, "N3": {"Vzz_1e21_V_per_m2": -9.3, "asymmetry": 0.15, "Vzz_axis": "at 56° to its shortest bond (to C)", "isotope": "14N", "quadrupole_coupling_size_MHz": 4.6, "highest_NQR_line_MHz": 3.62}, "S": {"Vzz_1e21_V_per_m2": 17.7, "asymmetry": 0.88, "isotope": "33S", "quadrupole_coupling_size_MHz": 29.8, "highest_NQR_line_MHz": 16.7}}}, "ground_state": {"method": "r²SCAN+rVV10", "program": "dft", "energy_above_hull_meV_per_atom": 224, "magnetic_order": "none"}, "notes_on_the_results": {"notes": ["By Löwdin's projections, N1's p orbital along the axis of Vzz holds 1.54 electrons, and the two across it 1.18 each on average; N2's p orbital along the axis of Vzz holds 1.61 electrons, and the two across it 1.15 each on average; N3's p orbital along the axis of Vzz holds 1.61 electrons, and the two across it 1.16 each on average. These counts move charge from anions to cations, so they compare only between sites with like neighbours, and to about 0.03 electron. In our tests such counts followed large changes of a gradient, but not always those of about 10%.", "Where the asymmetry is near 1, Vzz's sign and axis say little.", "The remaining notes are on the crystal's structure and ground state.", "Its volume ends 6% smaller than in the measured structure from which it began. The calculation leaves out thermal and zero-point expansion."]}, "run_times": {"this_property": ["r²SCAN+rVV10 single point with electric field gradients (74 atoms, 60 k-points): 74 s on 16 vCPUs (Intel Xeon).", "r²SCAN+rVV10 single point (74 atoms, 60 k-points): 43 s on 16 vCPUs (AMD EPYC).", "Together these used 31 vCPU-minutes."]}}